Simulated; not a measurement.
{"formula": "YCo4B", "space_group": "P6/mmm", "property": "orbital make-up of the electronic states", "method": {"name": "r²SCAN, with Löwdin's projections of the states", "program": "our DFT code", "known_error": "In our tests on 61 crystals, our DFT code and VASP agreed within 0.05 eV on a centre and 1 point on a share nine times in ten, but another choice of orbitals often changes a share by 10 to 60% of itself, and typically moves a centre by 0.1 eV, or by 0.3 for an early metal's d and 0.7 for a metal's p."}, "notes": ["Our DFT code projects the states on free atoms' orbitals, made orthogonal by Löwdin's method, and our own script averages over energy, so counts and shares are approximate.", "A shell's centre is the mean energy of the middle 80% of its filled states, over all its element's atoms, and its marks are the means around their 10% and 90% points. Its count includes its share of the bonds, so a formally empty shell has one too.", "Energies are from the Fermi level, and states are counted down to −12 eV, or −17 for Y 4d and B 2p. A shell may have gaps between its marks, so its centre is a mean and needn't be a level. Weight in a distant band can pull a mark far out, and the centre too.", "Densities of states are of both spins, and are converged to about 5%, except beside narrow peaks and in dips. Those at the Fermi level are averaged over about 0.1 eV, so beside a steep edge they take in its tail.", "The rest of the states lies in shells that aren't named, such as most elements' outer s, or in no orbital, as between the atoms. Most metals' empty p shells aren't projected on, so their neighbours' counts and shares take in part of that weight.", "The d shell of Y is wide enough to take in part of the neighbours' states, so its weight in the filled states and at the Fermi level can be too high.", "The remaining notes are on the crystal's structure and ground state.", "r²SCAN puts the magnetic metals Cr, Fe and Co too low in energy beside many of their compounds, so one that has been made can seem unstable, most of all where that element is among its competing phases.", "r²SCAN can give a metal moments that are too large, or that the real one lacks, and can choose the wrong order."], "caution": "The crystal's structure or ground state is in some doubt; see the notes after the results.", "values": {"filled_shells": {"Y 4d": {"electrons_per_atom": 2.2, "centre_eV": -2.82, "lower_mark_eV": -6.2, "upper_mark_eV": -0.7}, "Co 3d": {"electrons_per_atom": 7.8, "centre_eV": -2.48, "lower_mark_eV": -4.5, "upper_mark_eV": -0.8}, "B 2p": {"electrons_per_atom": 2.7, "centre_eV": -4.18, "lower_mark_eV": -6.4, "upper_mark_eV": -1.5}}, "states_at_the_fermi_level_per_eV_per_atom": 0.57, "mean_states_per_eV_per_atom_in_ranges_from_the_fermi_level": {"−1.5 to 0 eV": 0.98, "−0.3 to 0 eV": 0.65, "0 to 0.3 eV": 0.73, "0 to 1.5 eV": 0.79}, "shares_at_the_fermi_level_percent": {"Co 3d": 72, "Y 4d": 9, "B 2p": 7, "the rest": 12}, "states_at_the_fermi_level_per_eV_per_atom_of_its_element": {"Y 4d": 0.3, "Co 3d": 0.62, "B 2p": 0.25}}, "structure": {"cell": {"a": 5.023, "c": 6.759}, "sites": [["Y", "1a", 0, 0, 0], ["Y", "1b", 0, 0, 0.5], ["Co", "2c", "1/3", "2/3", 0], ["Co", "6i", 0.5, 0, 0.2859], ["B", "2d", "1/3", "2/3", 0.5]], "relaxed_in": "r²SCAN", "starting_structure": "a measured one from the Crystallography Open Database"}, "ground_state": {"method": "r²SCAN", "program": "our DFT code", "energy_above_hull_meV_per_atom": 57, "magnetic_order": "ferromagnetic", "kind_of_order_is_decided_in_this_method": false}, "notes_on_the_results": {"notes": ["Within 1.5 eV of the Fermi level the density of states, per eV and atom and averaged over about 0.1 eV, is highest (1.65) at the lower end of that range. Within 1.5 eV of the Fermi level it is lowest (0.57) at the Fermi level.", "The remaining notes are on the crystal's structure and ground state.", "The magnetic order is undecided, since no other order was obtained on this structure.", "A distortion to a lower symmetry strains the crystal by up to 1.4% and shifts atoms by up to 0.03 Å, which is averaged out in the structure that is given."]}, "run_times": {"this_property": ["Our DFT code, r²SCAN single point with density of states (12 atoms, 384 k-points, 2,250-point k-mesh for the density of states, spin-polarised): 83 s on 16 vCPUs (AMD EPYC)."]}}